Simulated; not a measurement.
{"formula": "LaGaO3", "space_group": "Pnma", "property": "Seebeck coefficient against doping and temperature", "of": {"carriers": "electrons"}, "method": {"name": "Boltzmann equation at a constant relaxation time, on HSE06's bands with spin–orbit coupling, as our own script fitted them to its levels and r²SCAN's", "program": "The DFT code and BoltzTraP2 26.3.1"}, "notes": ["BoltzTraP2 interpolated the bands from 375 k-points that symmetry leaves distinct, and misses further points near the edges by about 3 meV.", "Each mass is that of one parabolic band with as many electrons and the same conductivity or Seebeck coefficient.", "The values without an axis are for grains of all orientations side by side.", "While one sign of carrier conducts, the coefficient depends on how the relaxation time changes with energy, and not on its length. The second set of values has scattering in proportion to the density of states, which in doped crystals missed measurements by more, nearly always falling short, and sometimes had the wrong sign.", "Doping only moves the Fermi level in the static crystal's bands, which is crude at 10²¹ per cm³. Phonon drag and polarons are left out, and whether the crystal can be so doped or so heated isn't calculated.", "The remaining notes are on the crystal's structure and ground state.", "The gap in r²SCAN is typically 20 to 30% too narrow, by our tests."], "caution": "Some of these results are doubtful; see the notes after them.", "structure": {"cell": {"a": 5.501, "b": 7.782, "c": 5.523}, "sites": [["La", "4c", 0.0203, 0.25, 0.4947], ["Ga", "4a", 0, 0, 0], ["O", "4c", -0.0086, 0.25, 0.9307], ["O", "8d", 0.2262, 0.5371, 0.7267]], "relaxed_in": "r²SCAN", "starting_structure": "a measured one from the Crystallography Open Database"}, "values": {"net_doping_per_cm3": [1e+18, 1e+19, 1e+20, 1e+21], "seebeck_coefficient_microvolt_per_K": {"300 K": [-396, -201, -72, null], "600 K": [-480, -285, -122, null], "900 K": [-535, -339, -158, null]}, "seebeck_coefficient_with_scattering_by_density_of_states_microvolt_per_K": {"300 K": [-355, -169, -48, null], "600 K": [-434, -239, -92, null], "900 K": [-486, -290, -116, null]}, "seebeck_coefficient_by_axis_microvolt_per_K": {"a": {"300 K": [-393, -198, -72, null], "600 K": [-478, -283, -118, null], "900 K": [-532, -335, -153, null]}, "b": {"300 K": [-395, -201, -71, null], "600 K": [-481, -285, -123, null], "900 K": [-537, -341, -161, null]}, "c": {"300 K": [-402, -206, -72, null], "600 K": [-482, -286, -125, null], "900 K": [-538, -341, -160, null]}}, "conductivity_over_relaxation_time_1e18_per_ohm_m_s": {"300 K": [0.064, 0.65, 5.7, null], "600 K": [0.063, 0.63, 6.1, null], "900 K": [0.062, 0.62, 6.0, null]}, "conductivity_over_relaxation_time_by_axis_1e18_per_ohm_m_s": {"a": {"300 K": [0.077, 0.77, 6.8, null], "600 K": [0.074, 0.74, 7.1, null], "900 K": [0.072, 0.71, 6.9, null]}, "b": {"300 K": [0.062, 0.63, 5.5, null], "600 K": [0.062, 0.61, 6.0, null], "900 K": [0.061, 0.6, 6.0, null]}, "c": {"300 K": [0.053, 0.55, 4.7, null], "600 K": [0.053, 0.53, 5.2, null], "900 K": [0.053, 0.53, 5.2, null]}}, "fermi_level_above_the_conduction_band_bottom_eV": {"300 K": [-0.05, 0.02, 0.17, null], "600 K": [-0.16, -0.03, 0.15, null], "900 K": [-0.29, -0.1, 0.13, null]}, "conductivity_mass_in_electron_masses": {"300 K": [0.44, 0.43, 0.5, null], "600 K": [0.45, 0.45, 0.46, null], "900 K": [0.46, 0.46, 0.47, null]}, "seebeck_mass_in_electron_masses": {"300 K": [0.47, 0.45, 0.53, null], "600 K": [0.45, 0.45, 0.49, null], "900 K": [0.46, 0.46, 0.47, null]}, "highest_power_factor_over_relaxation_time_1e10_W_per_m_K2_s": {"300 K": 3.7, "600 K": 9.1, "900 K": 23}, "doping_at_that_power_factor_per_cm3": {"300 K": 1e+20, "600 K": 1e+20, "900 K": 7e+20}, "seebeck_coefficient_at_that_power_factor_microvolt_per_K": {"300 K": -65, "600 K": -113, "900 K": -87}, "with_a_coefficient_of_at_least_100_microvolt_per_K": {"highest_power_factor_over_relaxation_time_1e10_W_per_m_K2_s": {"300 K": 2.8, "900 K": 15}, "doping_at_that_power_factor_per_cm3": {"300 K": 2e+19, "900 K": 1e+20}, "seebeck_coefficient_at_that_power_factor_microvolt_per_K": {"300 K": -160, "900 K": -144}}, "gap_of_these_bands_eV": 5.42}, "ground_state": {"method": "r²SCAN", "program": "dft", "energy_above_hull_meV_per_atom": 0, "magnetic_order": "none"}, "notes_on_the_results": {"notes": ["The bands are r²SCAN's, corrected by a fit to HSE06's own levels at 50 k-points. Near the edges the fit misses a point that is left out of it by about 10 meV, on average.", "The bands have a gap of 5.42 eV, against a gap of 4.39 eV in r²SCAN with spin–orbit coupling. HSE06 places f bands only roughly, so these results would be unreliable if the narrow f bands of La lay near a band edge, which this calculation doesn't tell.", "Within 0.3 eV of their bottom, the conduction bands have minima at Γ (one valley).", "A null Seebeck coefficient at one doping is where the Fermi level would lie over 0.5 eV beyond the gap, which wasn't calculated.", "The highest power factor is sought among the dopings of 10¹⁷ to 10²¹ per cm³ that give the coefficient the carriers' own sign, and leave the Fermi level within 0.5 eV of the gap. At 900 K it is still rising at one of those limits. At 300 and 900 K its coefficient is under 100 μV/K in size, so the carriers' own conduction of heat would leave a poor thermoelectric."], "on_the_method": {"known_error": "In our only tests with gaps over 1 eV in r²SCAN, on three oxides and TiCoSb, whose gaps reach 2.2 eV, it fell short of all 14 measured coefficients, typically by a third."}}, "run_times": {"this_property": ["r²SCAN+SOC single point with band energies, 9 runs (20 atoms, 36 k-points): from 15 s (bands at 14 k-points) to 40 s (bands at 78 k-points) on 16 vCPUs (AMD EPYC), summing to 4.7 min.", "Gaussian-process model of a hybrid's correction to the bands, 4 runs: 2 to 5 s each on 4 vCPUs, summing to 14 s.", "HSE06+SOC single point with band energies, 6 runs (20 atoms, 3×3×3 k-mesh, light settings): from 83 s (bands at 6 k-points) to 1.7 min (bands at 9 k-points) on 32 vCPUs (AMD EPYC), summing to 9.2 min.", "BoltzTraP2, band interpolation and Boltzmann transport (20 atoms, 18 bands, 375 irreducible k-points): 5 s on 4 vCPUs (AMD EPYC).", "BoltzTraP2, band interpolation and search for valleys (20 atoms, 18 bands, 375 irreducible k-points): 3 s on 4 vCPUs (AMD EPYC).", "Together these used 6.2 vCPU-hours."]}}